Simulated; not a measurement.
{"formula": "C10H10AgBF4N4S", "space_group": "P2_12_12", "property": "Bader charges", "method": {"name": "r²SCAN+rVV10, with Bader's analysis of the density", "program": "our DFT code", "known_error": "In our tests on over 100 crystals, our DFT code's and VASP's mean charges of an element differed by 0.01 e in the median, and by about 0.3 e at most, in perchlorates, where our DFT code's match a calculation with all the electrons."}, "notes": ["Sites are numbered by element in the order of the structure's list, and are given only where an element's atoms differ by 0.05 e or more.", "A Bader charge is not an oxidation state: in a salt it's usually smaller, and in an alloy it also counts how the atoms share the space.", "Our own script averages the atoms' charges, and gives any maximum of the density on a bond between two like atoms of a non-metal or metalloid to those atoms.", "The remaining notes are on the crystal's structure and ground state.", "r²SCAN+rVV10 puts Cu's and Ag's filled d levels too high, so such a compound's gap is typically 0.6 to 1.1 eV too narrow, and can close."], "structure": {"cell": {"a": 7.498, "b": 8.488, "c": 10.007}, "sites": [["Ag", "2a", 0, 0, 0.0134], ["B", "2b", 0, 0.5, 0.2803], ["C", "4c", 0.0353, 0.2201, 0.744], ["C", "4c", 0.123, 0.3313, 0.6677], ["C", "4c", 0.1732, 0.0682, 0.3381], ["C", "4c", 0.1631, 0.319, 0.9322], ["C", "4c", 0.2323, 0.4387, 0.7337], ["N", "4c", 0.0546, 0.2139, 0.8773], ["N", "4c", 0.2473, 0.9306, 0.1331], ["H", "4c", 0.0555, 0.8642, 0.6994], ["H", "4c", 0.106, 0.3375, 0.5602], ["H", "4c", 0.1195, 0.1551, 0.2684], ["H", "4c", 0.179, 0.3151, 0.0398], ["H", "4c", 0.2349, 0.6277, 0.5938], ["S", "2a", 0, 0, 0.4503], ["F", "4c", 0.0393, 0.6304, 0.1993], ["F", "4c", 0.1481, 0.4654, 0.3614]], "relaxed_in": "r²SCAN+rVV10", "starting_structure": "a measured one from the Crystallography Open Database"}, "values": {"mean_charges_e": {"Ag": 0.64, "B": 2.52, "C": 0.44, "N": -1.31, "H": 0.11, "S": 0.06, "F": -0.87}, "charges_of_unlike_sites_e": {"C1": 0.54, "C2": 0.0, "C3": -0.1, "C4": 1.2, "C5": 0.56}, "mean_basin_volumes_Å3": {"Ag": 21.5, "B": 1.0, "C": 8.9, "N": 14.3, "H": 5.8, "S": 25.1, "F": 16.5}}, "ground_state": {"method": "r²SCAN+rVV10", "program": "our DFT code", "energy_above_hull_meV_per_atom": 227, "magnetic_order": "none"}, "run_times": {"this_property": ["Our DFT code, r²SCAN+rVV10 single point with Bader charges (62 atoms, 72 k-points): 59 s on 16 vCPUs (AMD EPYC)."]}}